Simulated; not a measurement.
{"formula": "BaCu2F8", "space_group": "C2", "property": "refractive index and optical absorption", "method": {"name": "r²SCAN by independent particles, moved to HSE06's gap, without excitons, local fields, phonons or spin–orbit coupling", "program": "dft"}, "notes": ["The onsets share the error of HSE06's gap. In our one test on a compound with trivalent Cu, Ag or Au, the mixed-valent AgO, HSE06's gap was a few tenths of an eV narrower than the measured one, though it often overstates other metals' gaps between d levels.", "Coordinates of k are in the reciprocal axes of the conventional cell.", "The remaining notes are on the crystal's structure and ground state.", "In our tests on oxides and fluorides of Cu or Ag that is beyond divalent, the gap in r²SCAN was typically 45 to 65% narrower than HSE06's, which may itself be too wide."], "caution": "Some of these results are doubtful; see the notes after them.", "structure": {"cell": {"a": 7.747, "b": 7.661, "c": 6.87, "beta": 123.14}, "sites": [["Ba", "2a", 0, 0, 0], ["Cu", "2b", 0, 0.2176, 0.5], ["Cu", "2b", 0, 0.7172, 0.5], ["F", "4c", -0.0641, 0.7206, 0.2113], ["F", "4c", 0.1285, 0.3803, 0.7123], ["F", "4c", 0.1275, 0.0548, 0.7117], ["F", "4c", 0.235, 0.2106, 0.3934]], "relaxed_in": "r²SCAN", "starting_structure": "a calculated one from the Open Quantum Materials Database"}, "values": {"refractive_index_at_long_wavelengths": 1.65, "electronic_permittivity": 2.74, "refractive_index_at_589_nm": 1.71, "refractive_index_at_589_nm_by_polarisation": {"along b": 1.59, "at 12° from c": 1.72, "at 22° from a": 1.83}, "birefringence_at_long_wavelengths": 0.172, "birefringence_at_589_nm": 0.235, "abbe_number": 13, "onset_of_direct_absorption_at_1_per_μm_eV": 3.76, "onset_above_band_gap_eV": 0.01, "onset_of_direct_absorption_at_10_per_μm_eV": 3.76, "direct_absorption_at_589_nm_per_μm": 0, "efficiency_of_an_ideal_solar_cell_0.5_μm_thick_by_direct_absorption_percent": 0.4}, "ground_state": {"method": "r²SCAN", "program": "dft", "energy_above_hull_meV_per_atom": 77, "magnetic_order": "none"}, "notes_on_the_results": {"notes": ["The shift to HSE06's gap, of 2.08 eV, is probably set by d or f levels. It would then be false for the other transitions, and this spectrum far from the real one.", "Every transition is moved up by 2.08 eV, which makes the least direct gap 3.76 eV, as in HSE06. That is also its band gap, to within 0.02 eV.", "The transition across r²SCAN's least direct gap, at the zone-boundary point k = (0.5, 0.5, 0), is weak: its Kane energy 2|p|²/m is 0.34 eV, as a mean over polarisations. No transition at that point up to 3.0 eV higher has a mean Kane energy of 1 eV. But absorption is strong just above that gap, so the transition across the least direct gap doesn't describe the edge.", "Some polarisation reaches 1 per μm at 3.76 eV, and at 4.07 eV all of them do, a spread of 0.31 eV. The first polarisation lies at 8° from a and the last at 60° from c, 55° apart.", "Up to 11 eV, the mean ε₂, smoothed by 0.1 eV, has peaks of 4.6 at 3.8 eV, 2.3 at 5.7 eV, 4.3 at 7.0 eV and 1.6 at 7.7 eV.", "The shift exceeds the gap that it corrects, so the strength of the absorption near the edge is uncertain.", "If this gap lies between the filled and the empty d levels of Cu, HSE06 may overstate it, since in pyrite it sets such levels over 1 eV farther apart than GW does (Zhang and Jiang, 2021, Front. Chem. 9, 747972). The onsets would then be too high, and the index too low.", "In hindsight, the test on AgO probably shows no error of HSE06's.", "The remaining notes are on the crystal's structure and ground state.", "The crystal's relaxation moved far from the starting structure.", "Another structure of this formula, one built by analogy with a form of BaAu₂F₈, in space group I-4, lies 14 meV per atom below the crystal."], "on_the_method": {"known_error": "In our test on pyrite, in which so large a shift was set by d levels, this method put the edge of absorption over 1 eV too high."}}, "run_times": {"this_property": ["HSE06 single point with band energies (11 atoms, 60 k-points, bands at 8 k-points): 16 s on 16 vCPUs (AMD EPYC).", "r²SCAN single point with independent-particle optics (11 atoms, 100 k-points, 93 bands, k·p interpolation between the k-points): 31 s on 4 vCPUs (AMD EPYC).", "r²SCAN single point with independent-particle optics (11 atoms, 100 k-points, 1 k-point for the optics, 22 empty bands): 16 s on 4 vCPUs (AMD EPYC).", "Together these used 7.4 vCPU-minutes."]}}